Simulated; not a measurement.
{"material": "PtGe₂ on CdTe(110)", "family": "semiconductors under one contact", "design": {"semiconductor": "CdTe", "face": "(110)", "contact": "PtGe2"}, "name": "PtGe₂ on CdTe(110)", "semiconductor": "CdTe", "semiconductor_face": "(110)", "contact": "PtGe2", "contact_structure": "CaCl₂ type", "contact_space_group": "Pnnm", "spin": "none, so any magnetic order is left out", "terminating_element": null, "segregated_element": null, "method": "Periodic cells of alternating semiconductor and contact, each with two interfaces and its own orientation of the contact, which takes the strain. The learned potential PET-MAD chose each cell's endings and arrangement. Our DFT code then relaxed all but the semiconductor's middle in r²SCAN (PAW, 480 eV). A barrier joins r²SCAN's Fermi level to the bulk's HSE06 band edges through the electrostatic potential in that middle, with spin–orbit coupling in the valence edge. It and the interface energy are means of the cell's two interfaces. The interface energy is against the bulk semiconductor and the strained contact, whose strain energy is the learned potential's, at the chemical potentials given, which are in the middle of any range that is left free, and against the pure element for any added atoms. That with no reservoir has each cell at the potentials that favour it least, of those that the two crystals allow. A relaxation has settled once its forces are under 0.12 eV/Å and the next step promises under 0.03 eV, or once they are under 0.35 eV/Å and two steps have gained under 0.03 eV.", "check_against_measurements": {"summary": "The calculated electron barriers were compared with 84 published values, for cleanly laid metals and a few silicides on 16 semiconductors, and their difference between two semiconductors under one contact was 0.42 eV off (root mean square), or 0.38 eV without two partly finished cases. Diamond, SiC, GaN and ZnO were then set aside, as their barriers had been 0.6 to 1.2 eV off in separate checks of changing the contact, and on the other eleven it was 0.30 eV off, against 0.58 eV for predicting none, with barriers that were 0.16 eV too low on average, and nearly 0.4 eV on ZnS, ZnTe and CdTe. The difference between two contacts on one III–V crystal was worse than predicting none, and so was that between two nitrides or other such compounds on Si or Ge. On Ge, counting a later comparison, six of the seven contacts that were calculated under 0.35 eV measure 0.49 to 0.60. The ordered alloys, InAs, GaSb, AlSb, AlP, BP, BAs, BeTe, CdSe, the polar faces of CdS, compound contacts on any of these but Si and Ge, hole barriers, interface energies and the effect of changing the face are unchecked.", "properties": {"electron barrier": {"bar": "missed, with an error in a change of 0.42 eV, against a bar of 0.40 and 1.50 for predicting no change, once two partly finished cases are counted", "least_change_taken_as_resolved": "0.45 eV"}}, "failed": {"a barrier's change between two contacts on one III–V crystal": "an error in a change of 0.22 eV, against a bar of 0.40 and 0.17 for predicting no change", "a barrier's change between two nitrides or other such compounds on Si or Ge": "an error in a change of 0.36 eV, against a bar of 0.40 and 0.26 for predicting no change"}}, "notes": ["every interface is clean and at 0 K; the search lets the outer 3 to 4 Å of each crystal mix, which for a reactive metal can take up most or all of the contact, as that may be only 11 Å thick", "the search is short and can miss the lowest arrangement, and the barriers have no image lowering or band bending", "the k-mesh is shifted to leave out the zone's centre, so states at a band's very edge aren't sampled; a negative barrier means that the Fermi level lies in the band, and its size is rough", "VASP supplied the band edges' small steps from the k-mesh to the true extrema, and the spin–orbit shift"], "caution": "Some of these results are doubtful; see the notes after them.", "electron_barrier_eV": 0.3, "hole_barrier_eV": 0.95, "hse06_band_gap_eV": 1.24, "interface_energy_J_per_m2": 0.8, "interface_energy_with_no_reservoir_J_per_m2": 1.16, "values_are": "means over the cells", "cells_without_a_result": 0, "barrier_standard_error_eV": 0.07, "barrier_standard_error_is": "from the 0.14 eV by which such a contact's cells usually scatter", "chemical_potentials_against_the_elements_eV": {"Cd": -0.57, "Te": -0.57, "Pt": -0.49, "Ge": -0.24}, "cells": [{"contact_face": "(100)", "contact_strains_percent": [5.5, 4.2], "area_angstrom2": 60.9, "formula": "Cd21Ge36Pt23Te22", "electron_barrier_eV": 0.32, "hole_barrier_eV": 0.93, "interface_energy_J_per_m2": 0.73, "k_mesh": [4, 4, 1], "largest_force_eV_per_angstrom": 0.076, "relaxation_settled": true, "thickest_mixed_layer_angstrom": 0.7, "contact_atoms": 59, "contact_atoms_over_3.6_angstrom_from_the_semiconductors": 43, "structure_from_the_learned_potential": {"lattice_angstrom": [[0.0, 6.561, 0.0], [-9.278, 0.0, 0.0], [2.352, -1.698, 42.107]], "species": ["Pt", "Pt", "Pt", "Ge", "Ge", "Ge", "Ge", "Ge", "Ge", "Pt", "Pt", "Cd", "Te", "Pt", "Te", "Te", "Te", "Cd", "Cd", "Te", "Te", "Cd", "Cd", "Te", "Te", "Cd", "Cd", "Te", "Te", "Cd", "Cd", "Te", "Te", "Cd", "Cd", "Te", "Te", "Cd", "Cd", "Te", "Te", "Cd", "Cd", "Te", "Te", "Cd", "Cd", "Cd", "Te", "Te", "Cd", "Te", "Cd", "Cd", "Te", "Pt", "Pt", "Pt", "Pt", "Pt", "Ge", "Ge", "Ge", "Ge", "Ge", "Ge", "Pt", "Pt", "Pt", "Ge", "Ge", "Ge", "Ge", "Ge", "Ge", "Pt", "Pt", "Pt", "Ge", "Ge", "Ge", "Ge", "Ge", "Ge", "Pt", "Pt", "Pt", "Ge", "Ge", "Ge", "Ge", "Ge", "Ge", "Pt", "Pt", "Pt", "Ge", "Ge", "Ge", "Ge", "Ge", "Ge"], "cartesian_positions_angstrom": [[-7.022, 5.659, -14.935], [-0.882, 5.65, -14.919], [-3.924, 5.699, -14.753], [-7.226, 3.267, -14.095], [-0.747, 3.246, -14.06], [-3.902, 3.284, -13.849], [-5.53, 0.171, -13.152], [-8.592, 6.368, -13.099], [-2.34, 0.122, -13.082], [-5.649, 2.5, -12.289], [-2.216, 2.451, -12.168], [-8.62, 2.195, -11.786], [-5.978, 4.9, -11.161], [-8.598, 4.962, -11.132], [-1.923, 4.858, -11.067], [-2.379, 1.594, -9.456], [-6.926, 1.732, -9.393], [-4.632, -0.079, -9.133], [-9.242, 0.078, -9.03], [-4.632, 4.846, -6.878], [-0.036, 4.839, -6.9], [-2.345, 3.178, -7.059], [-6.971, 3.26, -6.978], [-2.32, 1.64, -4.639], [-6.959, 1.64, -4.639], [0.0, 0.0, -4.639], [-4.639, 0.0, -4.639], [0.0, 4.92, -2.32], [-4.639, 4.92, -2.32], [-6.959, 3.28, -2.32], [-2.32, 3.28, -2.32], [-6.959, 1.64, 0.0], [-2.32, 1.64, 0.0], [-4.639, 0.0, 0.0], [0.0, 0.0, 0.0], [-4.639, 4.92, 2.32], [0.0, 4.92, 2.32], [-2.32, 3.28, 2.32], [-6.959, 3.28, 2.32], [-2.32, 1.64, 4.639], [-6.959, 1.64, 4.639], [0.0, 0.0, 4.639], [-4.639, 0.0, 4.639], [-0.005, 4.868, 6.902], [-4.648, 4.964, 7.015], [-6.929, 3.294, 6.936], [-2.357, 3.308, 6.931], [-0.048, -0.044, 9.151], [-7.019, 1.646, 9.24], [-2.321, 1.644, 9.25], [-4.674, 6.602, 9.338], [-8.979, 5.217, 11.698], [-7.512, 2.521, 11.9], [-1.808, 2.34, 11.919], [-4.694, 5.593, 12.035], [-4.774, 3.06, 12.679], [-9.202, 0.758, 13.497], [-1.528, 4.652, 13.535], [-3.246, 0.693, 13.71], [-6.124, 0.722, 13.711], [-3.17, 3.029, 14.56], [-0.024, 2.966, 14.527], [-6.196, 2.954, 14.652], [-1.543, 6.504, 15.301], [-7.734, 6.386, 15.333], [-4.701, 6.36, 15.547], [-7.779, 3.997, 16.238], [-1.578, 4.02, 16.326], [-4.68, 3.973, 16.391], [-7.771, 1.548, 17.199], [-1.554, 1.62, 17.241], [-4.691, 1.587, 17.303], [-6.28, 4.851, 18.162], [-0.014, 4.871, 18.116], [-3.094, 4.87, 18.16], [-6.271, 0.686, 19.071], [-0.028, 0.708, 19.033], [-3.091, 0.701, 19.041], [-6.244, 3.074, 19.978], [-0.028, 3.092, 19.93], [-3.121, 3.082, 19.946], [-7.8, 6.36, 20.896], [-1.568, 6.361, 20.871], [-4.667, 6.37, 20.856], [-7.804, 3.979, 21.79], [-1.573, 3.981, 21.758], [-4.654, 3.98, 21.763], [-7.803, 1.594, 22.684], [-1.586, 1.595, 22.66], [-4.652, 1.588, 22.675], [-6.217, 4.877, 23.562], [-0.063, 4.866, 23.615], [-3.11, 4.866, 23.598], [-6.233, 0.7, 24.462], [-0.078, 0.694, 24.516], [-3.092, 0.699, 24.514], [-6.238, 3.095, 25.358], [-0.106, 3.076, 25.421], [-3.07, 3.087, 25.424], [-7.769, 6.325, 26.267], [-1.582, 6.397, 26.383], [-4.686, 6.331, 26.254]]}, "structure_relaxed_in_r2scan": {"lattice_angstrom": [[0.0, 6.561, 0.0], [-9.278, 0.0, 0.0], [2.322, -1.7, 42.208]], "species": ["Pt", "Pt", "Pt", "Ge", "Ge", "Ge", "Ge", "Ge", "Ge", "Pt", "Pt", "Cd", "Te", "Pt", "Te", "Te", "Te", "Cd", "Cd", "Te", "Te", "Cd", "Cd", "Te", "Te", "Cd", "Cd", "Te", "Te", "Cd", "Cd", "Te", "Te", "Cd", "Cd", "Te", "Te", "Cd", "Cd", "Te", "Te", "Cd", "Cd", "Te", "Te", "Cd", "Cd", "Cd", "Te", "Te", "Cd", "Te", "Cd", "Cd", "Te", "Pt", "Pt", "Pt", "Pt", "Pt", "Ge", "Ge", "Ge", "Ge", "Ge", "Ge", "Pt", "Pt", "Pt", "Ge", "Ge", "Ge", "Ge", "Ge", "Ge", "Pt", "Pt", "Pt", "Ge", "Ge", "Ge", "Ge", "Ge", "Ge", "Pt", "Pt", "Pt", "Ge", "Ge", "Ge", "Ge", "Ge", "Ge", "Pt", "Pt", "Pt", "Ge", "Ge", "Ge", "Ge", "Ge", "Ge"], "cartesian_positions_angstrom": [[-7.033, 5.675, -14.957], [-0.803, 5.652, -14.98], [-3.887, 5.669, -14.825], [-7.155, 3.24, -14.161], [-0.762, 3.214, -14.158], [-3.858, 3.232, -13.917], [-5.495, 0.144, -13.19], [-8.577, 6.362, -13.096], [-2.292, 0.086, -13.119], [-5.608, 2.473, -12.35], [-2.164, 2.414, -12.217], [-8.566, 2.232, -11.817], [-5.896, 4.898, -11.181], [-8.53, 4.96, -11.129], [-1.86, 4.823, -11.099], [-2.448, 1.605, -9.457], [-7.025, 1.716, -9.31], [-4.712, -0.032, -9.1], [-9.338, 0.06, -9.062], [-4.652, 4.85, -6.867], [-0.075, 4.856, -6.886], [-2.363, 3.179, -7.071], [-7.005, 3.295, -6.959], [-2.32, 1.64, -4.639], [-6.959, 1.64, -4.639], [0.0, 0.0, -4.639], [-4.639, 0.0, -4.639], [0.0, 4.92, -2.32], [-4.639, 4.92, -2.32], [-6.959, 3.28, -2.32], [-2.32, 3.28, -2.32], [-6.959, 1.64, 0.0], [-2.32, 1.64, 0.0], [-4.639, 0.0, 0.0], [0.0, 0.0, 0.0], [-4.639, 4.92, 2.32], [0.0, 4.92, 2.32], [-2.32, 3.28, 2.32], [-6.959, 3.28, 2.32], [-2.32, 1.64, 4.639], [-6.959, 1.64, 4.639], [0.0, 0.0, 4.639], [-4.639, 0.0, 4.639], [0.006, 4.873, 6.899], [-4.65, 4.975, 7.02], [-6.921, 3.294, 6.943], [-2.355, 3.338, 6.913], [-0.075, -0.053, 9.179], [-7.024, 1.618, 9.208], [-2.326, 1.646, 9.198], [-4.668, 6.601, 9.386], [-9.022, 5.235, 11.722], [-7.442, 2.568, 11.862], [-1.859, 2.264, 11.897], [-4.647, 5.569, 12.059], [-4.711, 3.006, 12.632], [-9.109, 0.815, 13.412], [-1.603, 4.528, 13.485], [-3.298, 0.705, 13.727], [-6.114, 0.696, 13.72], [-3.222, 2.984, 14.634], [0.009, 2.974, 14.486], [-6.191, 2.951, 14.598], [-1.485, 6.483, 15.197], [-7.753, 6.384, 15.341], [-4.712, 6.39, 15.584], [-7.763, 3.981, 16.22], [-1.543, 4.024, 16.278], [-4.738, 3.982, 16.424], [-7.801, 1.524, 17.193], [-1.53, 1.581, 17.17], [-4.705, 1.606, 17.334], [-6.303, 4.836, 18.201], [-0.016, 4.851, 18.109], [-3.089, 4.854, 18.118], [-6.288, 0.684, 19.111], [-0.041, 0.714, 19.026], [-3.068, 0.714, 18.999], [-6.261, 3.083, 20.008], [-0.048, 3.119, 19.935], [-3.09, 3.106, 19.917], [-7.83, 6.392, 20.937], [-1.572, 6.384, 20.89], [-4.638, 6.391, 20.847], [-7.833, 3.988, 21.821], [-1.588, 3.98, 21.791], [-4.625, 3.978, 21.748], [-7.817, 1.597, 22.725], [-1.599, 1.57, 22.689], [-4.632, 1.587, 22.688], [-6.207, 4.873, 23.551], [-0.083, 4.856, 23.658], [-3.114, 4.85, 23.644], [-6.208, 0.71, 24.476], [-0.096, 0.691, 24.567], [-3.097, 0.687, 24.581], [-6.213, 3.135, 25.355], [-0.077, 3.1, 25.463], [-3.099, 3.108, 25.487], [-7.747, 6.308, 26.262], [-1.581, 6.364, 26.419], [-4.71, 6.319, 26.279]]}}, {"contact_face": "(100)", "contact_strains_percent": [5.5, -6.2], "area_angstrom2": 91.3, "formula": "Cd31Ge39Pt25Te36", "electron_barrier_eV": 0.21, "hole_barrier_eV": 1.04, "interface_energy_J_per_m2": 0.88, "k_mesh": [4, 2, 1], "largest_force_eV_per_angstrom": 0.072, "relaxation_settled": true, "thickest_mixed_layer_angstrom": 0.5, "contact_atoms": 64, "contact_atoms_over_3.6_angstrom_from_the_semiconductors": 40, "structure_from_the_learned_potential": {"lattice_angstrom": [[0.0, 6.561, 0.0], [-13.917, 0.0, 0.0], [-1.061, 1.968, 38.133]], "species": ["Pt", "Pt", "Pt", "Pt", "Pt", "Ge", "Ge", "Ge", "Ge", "Ge", "Ge", "Ge", "Ge", "Ge", "Cd", "Pt", "Pt", "Pt", "Pt", "Pt", "Te", "Te", "Te", "Te", "Te", "Te", "Cd", "Cd", "Cd", "Te", "Te", "Te", "Cd", "Cd", "Cd", "Te", "Te", "Te", "Cd", "Cd", "Cd", "Te", "Te", "Te", "Cd", "Cd", "Cd", "Te", "Te", "Te", "Cd", "Cd", "Cd", "Te", "Te", "Te", "Cd", "Cd", "Cd", "Te", "Te", "Te", "Cd", "Cd", "Cd", "Te", "Te", "Te", "Cd", "Cd", "Cd", "Cd", "Te", "Te", "Cd", "Te", "Cd", "Cd", "Cd", "Te", "Cd", "Te", "Te", "Te", "Te", "Te", "Ge", "Pt", "Pt", "Pt", "Pt", "Pt", "Ge", "Ge", "Ge", "Ge", "Ge", "Ge", "Ge", "Ge", "Ge", "Pt", "Pt", "Pt", "Pt", "Pt", "Ge", "Ge", "Ge", "Ge", "Ge", "Ge", "Ge", "Ge", "Ge", "Ge", "Pt", "Pt", "Pt", "Pt", "Pt", "Ge", "Ge", "Ge", "Ge", "Ge", "Ge", "Ge", "Ge", "Ge", "Ge"], "cartesian_positions_angstrom": [[-12.747, 5.481, -15.011], [-9.94, 5.504, -14.949], [-4.35, 5.55, -15.004], [-1.585, 5.515, -14.987], [-7.133, 5.561, -14.841], [-12.641, 3.085, -14.109], [-4.312, 3.079, -14.106], [-10.004, 3.094, -14.036], [-1.62, 3.128, -14.101], [-7.123, 3.18, -13.984], [-8.62, 0.002, -13.023], [-0.18, -0.038, -13.081], [-5.722, -0.027, -12.974], [-2.974, 6.447, -12.973], [-11.37, 6.074, -12.532], [-0.175, 2.3, -12.273], [-8.587, 2.333, -12.169], [-5.682, 2.323, -12.15], [-2.929, 2.23, -12.158], [-11.37, 2.325, -12.068], [-4.677, 4.718, -11.204], [-13.733, 4.73, -11.127], [-9.029, 4.778, -11.083], [-6.926, 1.737, -9.557], [-2.394, 1.647, -9.491], [-11.554, 1.595, -9.441], [-0.05, 0.106, -9.036], [-4.702, 0.044, -9.005], [-9.179, 0.101, -8.936], [-0.017, 4.851, -6.89], [-9.269, 4.815, -6.847], [-4.648, 4.825, -6.861], [-11.614, 3.216, -7.044], [-6.95, 3.186, -7.046], [-2.327, 3.202, -7.046], [-11.598, 1.64, -4.639], [-6.959, 1.64, -4.639], [-2.32, 1.64, -4.639], [-9.278, 0.0, -4.639], [-4.639, 0.0, -4.639], [0.0, 0.0, -4.639], [-9.278, 4.92, -2.32], [-4.639, 4.92, -2.32], [0.0, 4.92, -2.32], [-6.959, 3.28, -2.32], [-2.32, 3.28, -2.32], [-11.598, 3.28, -2.32], [-6.959, 1.64, 0.0], [-2.32, 1.64, 0.0], [-11.598, 1.64, 0.0], [-4.639, 0.0, 0.0], [0.0, 0.0, 0.0], [-9.278, 0.0, 0.0], [-4.639, 4.92, 2.32], [0.0, 4.92, 2.32], [-9.278, 4.92, 2.32], [-2.32, 3.28, 2.32], [-11.598, 3.28, 2.32], [-6.959, 3.28, 2.32], [-2.32, 1.64, 4.639], [-11.598, 1.64, 4.639], [-6.959, 1.64, 4.639], [0.0, 0.0, 4.639], [-9.278, 0.0, 4.639], [-4.639, 0.0, 4.639], [-0.058, 4.97, 7.044], [-9.285, 4.89, 6.927], [-4.588, 4.965, 7.026], [-11.674, 3.349, 6.873], [-6.893, 3.342, 6.886], [-2.313, 3.245, 6.967], [-9.298, 0.173, 9.073], [-11.729, 1.575, 9.102], [-6.908, 1.636, 9.158], [-4.565, 6.589, 9.387], [-2.296, 1.707, 9.379], [-0.117, 6.476, 9.484], [-11.647, 3.422, 11.162], [-6.944, 3.507, 11.234], [-9.344, 5.018, 11.352], [-2.299, 3.42, 11.672], [-4.703, 5.052, 11.836], [-13.861, 4.976, 12.015], [-3.971, 1.767, 13.394], [-11.692, 1.756, 13.581], [-7.554, 1.762, 13.589], [-9.588, 5.107, 14.12], [-4.084, 4.211, 14.533], [-1.115, 4.295, 14.566], [-11.956, 4.189, 14.687], [-7.252, 4.182, 14.73], [-9.629, 0.867, 15.076], [-1.217, 6.597, 15.365], [-4.033, 6.545, 15.388], [-7.154, 6.503, 15.561], [-12.023, 6.476, 15.583], [-2.6, 3.387, 16.339], [-13.679, 3.3, 16.352], [-5.51, 3.332, 16.361], [-10.842, 3.322, 16.678], [-8.389, 3.326, 16.694], [-5.45, 0.93, 17.26], [-13.738, 0.901, 17.268], [-2.634, 0.963, 17.324], [-8.226, 0.98, 17.582], [-10.98, 0.973, 17.604], [-10.977, 5.138, 18.434], [-13.755, 5.03, 18.22], [-2.633, 5.098, 18.217], [-5.434, 5.067, 18.227], [-8.218, 5.151, 18.426], [-9.594, 1.83, 19.539], [-12.444, 1.794, 19.424], [-1.217, 1.811, 19.272], [-4.061, 1.828, 19.281], [-6.756, 1.824, 19.397], [-9.599, 4.224, 20.413], [-12.401, 4.204, 20.316], [-1.249, 4.217, 20.213], [-4.026, 4.234, 20.214], [-6.798, 4.237, 20.312], [-9.565, 0.059, 21.305], [-12.382, 0.028, 21.221], [-1.26, 0.065, 21.127], [-4.022, 0.084, 21.134], [-6.83, 0.077, 21.22], [-11.038, 3.295, 22.318], [-13.802, 3.279, 22.252], [-2.636, 3.35, 22.212], [-5.39, 3.314, 22.226], [-8.179, 3.388, 22.342]]}, "structure_relaxed_in_r2scan": {"lattice_angstrom": [[0.0, 6.561, 0.0], [-13.917, 0.0, 0.0], [-1.043, 1.989, 38.154]], "species": ["Pt", "Pt", "Pt", "Pt", "Pt", "Ge", "Ge", "Ge", "Ge", "Ge", "Ge", "Ge", "Ge", "Ge", "Cd", "Pt", "Pt", "Pt", "Pt", "Pt", "Te", "Te", "Te", "Te", "Te", "Te", "Cd", "Cd", "Cd", "Te", "Te", "Te", "Cd", "Cd", "Cd", "Te", "Te", "Te", "Cd", "Cd", "Cd", "Te", "Te", "Te", "Cd", "Cd", "Cd", "Te", "Te", "Te", "Cd", "Cd", "Cd", "Te", "Te", "Te", "Cd", "Cd", "Cd", "Te", "Te", "Te", "Cd", "Cd", "Cd", "Te", "Te", "Te", "Cd", "Cd", "Cd", "Cd", "Te", "Te", "Cd", "Te", "Cd", "Cd", "Cd", "Te", "Cd", "Te", "Te", "Te", "Te", "Te", "Ge", "Pt", "Pt", "Pt", "Pt", "Pt", "Ge", "Ge", "Ge", "Ge", "Ge", "Ge", "Ge", "Ge", "Ge", "Pt", "Pt", "Pt", "Pt", "Pt", "Ge", "Ge", "Ge", "Ge", "Ge", "Ge", "Ge", "Ge", "Ge", "Ge", "Pt", "Pt", "Pt", "Pt", "Pt", "Ge", "Ge", "Ge", "Ge", "Ge", "Ge", "Ge", "Ge", "Ge", "Ge"], "cartesian_positions_angstrom": [[-12.767, 5.464, -15.007], [-9.943, 5.484, -14.926], [-4.381, 5.466, -15.074], [-1.63, 5.54, -14.945], [-7.131, 5.561, -14.835], [-12.631, 3.038, -14.112], [-4.348, 2.97, -14.129], [-10.019, 3.042, -14.019], [-1.642, 3.114, -14.104], [-7.119, 3.145, -13.994], [-8.65, -0.014, -13.04], [-0.139, -0.007, -13.12], [-5.702, -0.066, -13.0], [-3.042, 6.506, -13.096], [-11.359, 6.041, -12.498], [-0.158, 2.305, -12.258], [-8.592, 2.288, -12.146], [-5.697, 2.252, -12.111], [-2.926, 2.174, -12.122], [-11.369, 2.288, -11.992], [-4.604, 4.655, -11.246], [-13.717, 4.77, -11.146], [-9.007, 4.756, -11.075], [-6.903, 1.703, -9.532], [-2.392, 1.629, -9.461], [-11.557, 1.606, -9.39], [-0.044, 0.122, -9.036], [-4.688, -0.009, -9.056], [-9.195, 0.109, -8.971], [-0.013, 4.866, -6.882], [-9.248, 4.841, -6.849], [-4.637, 4.835, -6.854], [-11.598, 3.257, -7.036], [-6.937, 3.194, -7.069], [-2.319, 3.21, -7.055], [-11.598, 1.64, -4.639], [-6.959, 1.64, -4.639], [-2.32, 1.64, -4.639], [-9.278, 0.0, -4.639], [-4.639, 0.0, -4.639], [0.0, 0.0, -4.639], [-9.278, 4.92, -2.32], [-4.639, 4.92, -2.32], [0.0, 4.92, -2.32], [-6.959, 3.28, -2.32], [-2.32, 3.28, -2.32], [-11.598, 3.28, -2.32], [-6.959, 1.64, 0.0], [-2.32, 1.64, 0.0], [-11.598, 1.64, 0.0], [-4.639, 0.0, 0.0], [0.0, 0.0, 0.0], [-9.278, 0.0, 0.0], [-4.639, 4.92, 2.32], [0.0, 4.92, 2.32], [-9.278, 4.92, 2.32], [-2.32, 3.28, 2.32], [-11.598, 3.28, 2.32], [-6.959, 3.28, 2.32], [-2.32, 1.64, 4.639], [-11.598, 1.64, 4.639], [-6.959, 1.64, 4.639], [0.0, 0.0, 4.639], [-9.278, 0.0, 4.639], [-4.639, 0.0, 4.639], [-0.064, 4.973, 7.034], [-9.287, 4.876, 6.891], [-4.592, 4.982, 7.03], [-11.686, 3.353, 6.878], [-6.886, 3.349, 6.892], [-2.327, 3.255, 6.965], [-9.309, 0.158, 9.036], [-11.734, 1.567, 9.078], [-6.923, 1.634, 9.142], [-4.593, 6.587, 9.439], [-2.3, 1.68, 9.349], [-0.107, 6.459, 9.507], [-11.594, 3.408, 11.143], [-6.996, 3.498, 11.226], [-9.348, 5.054, 11.301], [-2.292, 3.424, 11.61], [-4.714, 4.995, 11.815], [-13.846, 4.931, 11.998], [-3.802, 1.788, 13.477], [-11.703, 1.765, 13.577], [-7.564, 1.786, 13.632], [-9.6, 5.141, 14.155], [-4.055, 4.23, 14.548], [-1.056, 4.314, 14.556], [-11.928, 4.215, 14.673], [-7.318, 4.213, 14.746], [-9.651, 0.944, 15.083], [-1.27, 6.548, 15.426], [-4.04, 6.541, 15.436], [-7.118, 6.519, 15.583], [-12.043, 6.482, 15.593], [-2.581, 3.434, 16.383], [-13.666, 3.283, 16.376], [-5.517, 3.355, 16.375], [-10.871, 3.381, 16.733], [-8.394, 3.362, 16.759], [-5.43, 0.928, 17.286], [-13.752, 0.856, 17.242], [-2.629, 0.98, 17.386], [-8.239, 0.989, 17.567], [-10.98, 0.991, 17.602], [-10.982, 5.17, 18.454], [-13.763, 5.0, 18.237], [-2.623, 5.123, 18.273], [-5.437, 5.07, 18.257], [-8.22, 5.181, 18.442], [-9.584, 1.813, 19.565], [-12.431, 1.786, 19.433], [-1.215, 1.792, 19.308], [-4.052, 1.831, 19.31], [-6.774, 1.81, 19.398], [-9.603, 4.2, 20.416], [-12.392, 4.206, 20.31], [-1.248, 4.207, 20.256], [-4.032, 4.238, 20.231], [-6.814, 4.227, 20.31], [-9.61, 0.053, 21.327], [-12.376, 0.052, 21.225], [-1.226, 0.067, 21.163], [-4.005, 0.098, 21.138], [-6.86, 0.076, 21.203], [-11.031, 3.291, 22.325], [-13.775, 3.273, 22.25], [-2.643, 3.368, 22.223], [-5.41, 3.269, 22.18], [-8.188, 3.385, 22.348]]}}, {"contact_face": "(010)", "contact_strains_percent": [5.8, 0.9], "area_angstrom2": 91.3, "formula": "Cd36Ge45Pt26Te37", "electron_barrier_eV": 0.37, "hole_barrier_eV": 0.87, "interface_energy_J_per_m2": 0.8, "rough_electron_barriers_at_the_semiconductors_upper_and_lower_faces_from_the_field_in_its_middle_eV": [0.3, 0.44], "k_mesh": [4, 2, 1], "largest_force_eV_per_angstrom": 0.107, "relaxation_settled": true, "thickest_mixed_layer_angstrom": 0.0, "contact_atoms": 71, "contact_atoms_over_3.6_angstrom_from_the_semiconductors": 51, "structure_from_the_learned_potential": {"lattice_angstrom": [[0.0, 6.561, 0.0], [-13.917, 0.0, 0.0], [-4.602, 2.184, 42.411]], "species": ["Ge", "Ge", "Ge", "Ge", "Ge", "Ge", "Ge", "Ge", "Ge", "Ge", "Pt", "Pt", "Pt", "Pt", "Pt", "Ge", "Ge", "Ge", "Ge", "Ge", "Pt", "Cd", "Te", "Cd", "Te", "Cd", "Te", "Cd", "Te", "Te", "Cd", "Te", "Cd", "Te", "Cd", "Te", "Te", "Cd", "Cd", "Te", "Te", "Te", "Cd", "Cd", "Cd", "Te", "Te", "Te", "Cd", "Cd", "Cd", "Te", "Te", "Te", "Cd", "Cd", "Cd", "Te", "Te", "Te", "Cd", "Cd", "Cd", "Te", "Te", "Te", "Cd", "Cd", "Cd", "Te", "Te", "Te", "Cd", "Cd", "Cd", "Te", "Te", "Te", "Cd", "Cd", "Cd", "Te", "Cd", "Te", "Te", "Cd", "Cd", "Te", "Cd", "Cd", "Cd", "Te", "Te", "Te", "Pt", "Pt", "Pt", "Pt", "Pt", "Ge", "Ge", "Ge", "Ge", "Ge", "Ge", "Ge", "Ge", "Ge", "Ge", "Pt", "Pt", "Pt", "Pt", "Pt", "Ge", "Ge", "Ge", "Ge", "Ge", "Ge", "Ge", "Ge", "Ge", "Ge", "Pt", "Pt", "Pt", "Pt", "Pt", "Ge", "Ge", "Ge", "Ge", "Ge", "Ge", "Ge", "Ge", "Ge", "Ge", "Pt", "Pt", "Pt", "Pt", "Pt"], "cartesian_positions_angstrom": [[-5.838, 4.829, -19.32], [-3.104, 6.083, -19.292], [-11.398, 2.325, -19.189], [-8.496, 3.613, -19.221], [-0.326, 0.864, -19.209], [-0.476, 4.16, -17.731], [-3.27, 2.832, -17.674], [-11.583, 5.937, -17.558], [-8.477, 0.37, -17.628], [-5.817, 1.534, -17.654], [-2.764, 5.153, -16.996], [-5.417, 3.998, -17.006], [-10.577, 1.598, -16.932], [-7.925, 2.808, -16.917], [-0.095, 6.42, -16.885], [-10.191, 4.001, -16.705], [-2.243, 0.994, -16.288], [-4.932, 6.274, -16.168], [-7.588, 5.182, -16.058], [-12.796, 1.82, -15.92], [-0.898, 3.104, -15.65], [-0.092, 5.475, -14.314], [-7.074, 2.094, -14.105], [-8.733, 6.347, -13.91], [-11.48, 1.013, -13.734], [-4.693, 0.552, -13.665], [-1.979, 1.585, -13.54], [-11.588, 3.064, -11.73], [-4.717, 5.084, -11.62], [-13.86, 4.788, -11.587], [-7.029, 3.393, -11.576], [-9.385, 4.912, -11.551], [-2.42, 3.46, -11.388], [-6.975, 1.66, -9.316], [-13.883, 0.033, -9.349], [-11.581, 1.654, -9.255], [-2.338, 1.622, -9.235], [-9.289, -0.0, -9.234], [-4.673, 0.011, -9.204], [-0.012, 4.959, -6.995], [-9.278, 4.908, -6.94], [-4.65, 4.892, -6.94], [-11.626, 3.307, -6.938], [-6.973, 3.256, -6.965], [-2.298, 3.29, -6.933], [-11.598, 1.64, -4.639], [-6.959, 1.64, -4.639], [-2.32, 1.64, -4.639], [-9.278, 0.0, -4.639], [-4.639, 0.0, -4.639], [0.0, 0.0, -4.639], [-9.278, 4.92, -2.32], [-4.639, 4.92, -2.32], [0.0, 4.92, -2.32], [-6.959, 3.28, -2.32], [-2.32, 3.28, -2.32], [-11.598, 3.28, -2.32], [-6.959, 1.64, 0.0], [-2.32, 1.64, 0.0], [-11.598, 1.64, 0.0], [-4.639, 0.0, 0.0], [0.0, 0.0, 0.0], [-9.278, 0.0, 0.0], [-4.639, 4.92, 2.32], [0.0, 4.92, 2.32], [-9.278, 4.92, 2.32], [-2.32, 3.28, 2.32], [-11.598, 3.28, 2.32], [-6.959, 3.28, 2.32], [-2.32, 1.64, 4.639], [-11.598, 1.64, 4.639], [-6.959, 1.64, 4.639], [0.0, 0.0, 4.639], [-9.278, 0.0, 4.639], [-4.639, 0.0, 4.639], [0.066, 4.954, 6.958], [-9.286, 4.948, 7.034], [-4.71, 4.96, 7.042], [-11.562, 3.245, 6.985], [-6.995, 3.299, 6.902], [-2.315, 3.489, 6.769], [-2.457, 1.562, 8.852], [-13.949, 0.196, 9.278], [-7.044, 1.731, 9.284], [-11.471, 1.537, 9.315], [-4.791, 6.603, 9.378], [-9.198, 6.38, 9.509], [-0.254, 4.464, 10.937], [-3.04, 3.05, 11.092], [-6.453, 3.163, 11.658], [-11.659, 2.941, 11.73], [-8.568, 5.134, 12.048], [-4.898, 6.568, 12.383], [-0.493, 1.338, 12.545], [-4.308, 2.475, 13.38], [-1.554, 3.623, 13.398], [-12.968, 4.915, 13.369], [-7.489, 0.694, 13.393], [-10.312, 4.099, 13.788], [-9.651, 1.723, 13.986], [-3.77, 4.71, 14.129], [-12.024, 0.51, 14.103], [-1.112, 5.922, 14.251], [-6.491, 2.665, 14.451], [-12.27, 3.941, 15.526], [-3.796, 1.464, 15.668], [-1.133, 2.72, 15.687], [-6.684, 6.526, 15.706], [-9.261, 5.125, 15.754], [-4.348, 5.654, 16.369], [-12.783, 1.566, 16.319], [-10.017, 2.728, 16.33], [-7.018, 4.092, 16.41], [-1.574, 0.323, 16.454], [-2.1, 4.527, 17.236], [-13.194, 5.749, 17.136], [-4.742, 3.234, 17.234], [-7.758, 1.797, 17.168], [-10.498, 0.42, 17.086], [-2.03, 1.206, 18.767], [-13.237, 2.492, 18.639], [-4.86, 6.465, 18.693], [-7.616, 5.032, 18.687], [-10.477, 3.718, 18.609], [-1.544, 3.618, 19.51], [-12.714, 4.868, 19.429], [-4.269, 2.248, 19.498], [-7.173, 0.858, 19.419], [-9.942, 6.088, 19.366], [-3.831, 4.638, 20.212], [-1.022, 5.984, 20.311], [-6.588, 3.211, 20.194], [-9.432, 1.928, 20.126], [-12.194, 0.694, 20.139], [-1.005, 2.674, 21.78], [-12.157, 3.96, 21.68], [-3.775, 1.244, 21.772], [-6.636, 6.441, 21.672], [-9.4, 5.177, 21.635], [-1.475, 0.336, 22.69], [-12.655, 1.638, 22.465], [-4.39, 5.432, 22.526], [-7.193, 4.093, 22.49], [-9.942, 2.84, 22.438]]}, "structure_relaxed_in_r2scan": {"lattice_angstrom": [[0.0, 6.561, 0.0], [-13.917, 0.0, 0.0], [-4.6, 2.177, 42.394]], "species": ["Ge", "Ge", "Ge", "Ge", "Ge", "Ge", "Ge", "Ge", "Ge", "Ge", "Pt", "Pt", "Pt", "Pt", "Pt", "Ge", "Ge", "Ge", "Ge", "Ge", "Pt", "Cd", "Te", "Cd", "Te", "Cd", "Te", "Cd", "Te", "Te", "Cd", "Te", "Cd", "Te", "Cd", "Te", "Te", "Cd", "Cd", "Te", "Te", "Te", "Cd", "Cd", "Cd", "Te", "Te", "Te", "Cd", "Cd", "Cd", "Te", "Te", "Te", "Cd", "Cd", "Cd", "Te", "Te", "Te", "Cd", "Cd", "Cd", "Te", "Te", "Te", "Cd", "Cd", "Cd", "Te", "Te", "Te", "Cd", "Cd", "Cd", "Te", "Te", "Te", "Cd", "Cd", "Cd", "Te", "Cd", "Te", "Te", "Cd", "Cd", "Te", "Cd", "Cd", "Cd", "Te", "Te", "Te", "Pt", "Pt", "Pt", "Pt", "Pt", "Ge", "Ge", "Ge", "Ge", "Ge", "Ge", "Ge", "Ge", "Ge", "Ge", "Pt", "Pt", "Pt", "Pt", "Pt", "Ge", "Ge", "Ge", "Ge", "Ge", "Ge", "Ge", "Ge", "Ge", "Ge", "Pt", "Pt", "Pt", "Pt", "Pt", "Ge", "Ge", "Ge", "Ge", "Ge", "Ge", "Ge", "Ge", "Ge", "Ge", "Pt", "Pt", "Pt", "Pt", "Pt"], "cartesian_positions_angstrom": [[-5.858, 4.828, -19.323], [-3.114, 6.083, -19.322], [-11.425, 2.346, -19.248], [-8.497, 3.592, -19.249], [-0.342, 0.864, -19.217], [-0.401, 4.17, -17.675], [-3.263, 2.86, -17.683], [-11.568, 5.943, -17.568], [-8.53, 0.33, -17.652], [-5.821, 1.54, -17.649], [-2.73, 5.151, -17.014], [-5.46, 4.056, -17.0], [-10.557, 1.642, -17.017], [-7.922, 2.764, -16.939], [-0.094, 6.463, -16.894], [-10.207, 4.037, -16.708], [-2.233, 1.011, -16.332], [-4.811, 6.302, -16.189], [-7.692, 5.138, -16.095], [-12.733, 1.83, -15.91], [-0.868, 3.051, -15.618], [-0.185, 5.44, -14.322], [-7.071, 2.095, -14.035], [-8.726, 6.35, -13.899], [-11.49, 0.993, -13.705], [-4.712, 0.543, -13.657], [-1.993, 1.54, -13.536], [-11.584, 3.062, -11.742], [-4.693, 5.073, -11.616], [-13.852, 4.787, -11.568], [-7.009, 3.406, -11.535], [-9.373, 4.907, -11.533], [-2.4, 3.44, -11.423], [-6.975, 1.652, -9.293], [-13.889, 0.03, -9.349], [-11.589, 1.658, -9.252], [-2.335, 1.628, -9.236], [-9.301, 0.008, -9.243], [-4.665, 0.012, -9.219], [-0.01, 4.958, -6.988], [-9.281, 4.914, -6.939], [-4.645, 4.9, -6.937], [-11.625, 3.308, -6.945], [-6.971, 3.268, -6.966], [-2.3, 3.29, -6.944], [-11.598, 1.64, -4.639], [-6.959, 1.64, -4.639], [-2.32, 1.64, -4.639], [-9.278, 0.0, -4.639], [-4.639, 0.0, -4.639], [0.0, 0.0, -4.639], [-9.278, 4.92, -2.32], [-4.639, 4.92, -2.32], [0.0, 4.92, -2.32], [-6.959, 3.28, -2.32], [-2.32, 3.28, -2.32], [-11.598, 3.28, -2.32], [-6.959, 1.64, 0.0], [-2.32, 1.64, 0.0], [-11.598, 1.64, 0.0], [-4.639, 0.0, 0.0], [0.0, 0.0, 0.0], [-9.278, 0.0, 0.0], [-4.639, 4.92, 2.32], [0.0, 4.92, 2.32], [-9.278, 4.92, 2.32], [-2.32, 3.28, 2.32], [-11.598, 3.28, 2.32], [-6.959, 3.28, 2.32], [-2.32, 1.64, 4.639], [-11.598, 1.64, 4.639], [-6.959, 1.64, 4.639], [0.0, 0.0, 4.639], [-9.278, 0.0, 4.639], [-4.639, 0.0, 4.639], [0.054, 4.961, 6.949], [-9.285, 4.957, 7.032], [-4.723, 4.96, 7.036], [-11.572, 3.264, 6.977], [-7.004, 3.289, 6.919], [-2.325, 3.482, 6.79], [-2.476, 1.548, 8.854], [-13.948, 0.215, 9.292], [-7.077, 1.723, 9.278], [-11.471, 1.555, 9.297], [-4.815, 6.596, 9.399], [-9.23, 6.362, 9.538], [-0.234, 4.465, 10.883], [-3.042, 3.077, 11.091], [-6.428, 3.186, 11.636], [-11.617, 2.98, 11.708], [-8.581, 5.188, 12.095], [-4.885, 6.535, 12.42], [-0.521, 1.343, 12.539], [-4.309, 2.469, 13.394], [-1.556, 3.621, 13.402], [-12.984, 4.856, 13.351], [-7.463, 0.753, 13.418], [-10.344, 4.145, 13.811], [-9.661, 1.748, 13.991], [-3.763, 4.705, 14.141], [-12.019, 0.467, 14.121], [-1.102, 5.932, 14.233], [-6.482, 2.754, 14.439], [-12.308, 3.906, 15.533], [-3.834, 1.455, 15.668], [-1.149, 2.726, 15.672], [-6.657, 6.598, 15.733], [-9.213, 4.991, 15.835], [-4.313, 5.653, 16.396], [-12.844, 1.536, 16.317], [-10.12, 2.672, 16.341], [-6.894, 4.187, 16.408], [-1.585, 0.335, 16.439], [-2.088, 4.53, 17.221], [-13.172, 5.737, 17.139], [-4.691, 3.205, 17.246], [-7.769, 1.907, 17.15], [-10.468, 0.35, 17.064], [-2.021, 1.202, 18.752], [-13.219, 2.469, 18.651], [-4.84, 6.486, 18.716], [-7.592, 5.061, 18.712], [-10.508, 3.678, 18.632], [-1.532, 3.61, 19.486], [-12.735, 4.856, 19.432], [-4.232, 2.254, 19.511], [-7.166, 0.896, 19.417], [-9.935, 6.032, 19.361], [-3.847, 4.648, 20.202], [-1.023, 5.978, 20.268], [-6.561, 3.219, 20.182], [-9.443, 1.886, 20.103], [-12.169, 0.67, 20.12], [-1.016, 2.673, 21.765], [-12.159, 3.938, 21.674], [-3.773, 1.228, 21.782], [-6.632, 6.444, 21.668], [-9.427, 5.148, 21.649], [-1.432, 0.321, 22.654], [-12.668, 1.626, 22.438], [-4.409, 5.417, 22.534], [-7.188, 4.094, 22.479], [-9.95, 2.814, 22.426]]}}, {"contact_face": "(100)", "contact_strains_percent": [4.3, -5.1], "area_angstrom2": 91.3, "formula": "Cd39Ge40Pt27Te40", "electron_barrier_eV": 0.29, "hole_barrier_eV": 0.95, "interface_energy_J_per_m2": 0.79, "rough_electron_barriers_at_the_semiconductors_upper_and_lower_faces_from_the_field_in_its_middle_eV": [0.37, 0.21], "k_mesh": [4, 2, 1], "largest_force_eV_per_angstrom": 0.092, "relaxation_settled": true, "thickest_mixed_layer_angstrom": 0.1, "contact_atoms": 67, "contact_atoms_over_3.6_angstrom_from_the_semiconductors": 46, "structure_from_the_learned_potential": {"lattice_angstrom": [[0.0, 6.561, 0.0], [-13.917, 0.0, 0.0], [2.476, 0.969, 43.041]], "species": ["Pt", "Pt", "Pt", "Pt", "Pt", "Ge", "Ge", "Ge", "Ge", "Ge", "Ge", "Ge", "Ge", "Ge", "Ge", "Pt", "Pt", "Pt", "Pt", "Pt", "Pt", "Cd", "Te", "Cd", "Cd", "Te", "Te", "Cd", "Te", "Te", "Te", "Cd", "Cd", "Te", "Cd", "Cd", "Te", "Te", "Cd", "Te", "Te", "Te", "Cd", "Cd", "Cd", "Te", "Te", "Te", "Cd", "Cd", "Cd", "Te", "Te", "Te", "Cd", "Cd", "Cd", "Te", "Te", "Te", "Cd", "Cd", "Cd", "Te", "Te", "Te", "Cd", "Cd", "Cd", "Te", "Te", "Te", "Cd", "Cd", "Cd", "Te", "Te", "Te", "Cd", "Cd", "Cd", "Cd", "Cd", "Te", "Cd", "Te", "Te", "Te", "Te", "Cd", "Cd", "Te", "Cd", "Te", "Cd", "Te", "Cd", "Cd", "Te", "Pt", "Te", "Pt", "Pt", "Pt", "Pt", "Pt", "Ge", "Ge", "Ge", "Ge", "Ge", "Ge", "Ge", "Ge", "Ge", "Ge", "Pt", "Pt", "Pt", "Pt", "Pt", "Ge", "Ge", "Ge", "Ge", "Ge", "Ge", "Ge", "Ge", "Ge", "Ge", "Pt", "Pt", "Pt", "Pt", "Pt", "Ge", "Ge", "Ge", "Ge", "Ge", "Ge", "Ge", "Ge", "Ge", "Ge"], "cartesian_positions_angstrom": [[-0.502, 5.53, -18.752], [-11.796, 0.189, -18.716], [-3.811, 3.854, -18.636], [-9.109, 1.491, -18.609], [-6.489, 2.698, -18.497], [-8.017, 6.091, -17.624], [-5.3, 0.709, -17.601], [-2.361, 1.963, -17.833], [-11.045, 4.586, -17.694], [-13.467, 3.47, -17.698], [-2.422, 5.379, -17.188], [-5.488, 4.075, -16.658], [-8.316, 2.973, -16.62], [-13.464, 0.22, -16.764], [-10.62, 0.982, -16.58], [-9.438, 5.092, -15.978], [-3.441, 0.695, -16.055], [-0.732, 2.229, -16.032], [-6.407, 6.124, -15.76], [-11.843, 3.164, -15.8], [-3.253, 3.533, -15.82], [-12.833, 5.408, -14.509], [-7.29, 1.705, -14.335], [-4.201, 5.508, -14.096], [-9.668, 0.239, -13.764], [-2.402, 1.969, -13.854], [-12.029, 1.771, -13.556], [-7.003, 3.215, -11.789], [-0.029, 5.11, -11.754], [-9.309, 4.913, -11.663], [-4.696, 4.86, -11.468], [-11.715, 3.42, -11.291], [-2.245, 3.43, -11.334], [-6.988, 1.686, -9.375], [-9.222, 6.51, -9.309], [-13.853, 6.591, -9.312], [-11.536, 1.622, -9.162], [-2.294, 1.617, -9.215], [-4.679, 0.088, -9.221], [-0.0, 4.94, -6.991], [-9.26, 4.928, -6.964], [-4.653, 4.925, -6.97], [-11.593, 3.324, -6.892], [-6.965, 3.263, -6.969], [-2.314, 3.308, -6.917], [-11.598, 1.64, -4.639], [-6.959, 1.64, -4.639], [-2.32, 1.64, -4.639], [-9.278, 0.0, -4.639], [-4.639, 0.0, -4.639], [0.0, 0.0, -4.639], [-9.278, 4.92, -2.32], [-4.639, 4.92, -2.32], [0.0, 4.92, -2.32], [-6.959, 3.28, -2.32], [-2.32, 3.28, -2.32], [-11.598, 3.28, -2.32], [-6.959, 1.64, 0.0], [-2.32, 1.64, 0.0], [-11.598, 1.64, 0.0], [-4.639, 0.0, 0.0], [0.0, 0.0, 0.0], [-9.278, 0.0, 0.0], [-4.639, 4.92, 2.32], [0.0, 4.92, 2.32], [-9.278, 4.92, 2.32], [-2.32, 3.28, 2.32], [-11.598, 3.28, 2.32], [-6.959, 3.28, 2.32], [-2.32, 1.64, 4.639], [-11.598, 1.64, 4.639], [-6.959, 1.64, 4.639], [0.0, 0.0, 4.639], [-9.278, 0.0, 4.639], [-4.639, 0.0, 4.639], [0.005, 4.966, 7.003], [-9.275, 4.887, 6.92], [-4.616, 4.867, 6.907], [-11.63, 3.285, 6.957], [-6.958, 3.261, 6.976], [-2.251, 3.262, 6.96], [-4.611, 0.061, 9.09], [-9.276, -0.018, 9.198], [-11.576, 1.613, 9.255], [-13.901, 6.553, 9.392], [-2.299, 1.674, 9.311], [-6.958, 1.635, 9.326], [-9.252, 4.89, 11.505], [-4.72, 5.131, 11.517], [-6.866, 3.347, 11.58], [-11.514, 3.105, 11.67], [-13.781, 4.811, 11.658], [-2.336, 3.469, 11.589], [-2.179, 1.214, 13.457], [-5.415, 0.709, 13.495], [-11.433, 1.294, 13.884], [-8.759, 6.44, 13.854], [-13.688, 6.086, 14.207], [-7.988, 2.782, 14.474], [-5.473, 3.46, 14.462], [-3.095, 4.57, 14.626], [-6.551, 5.78, 15.66], [-3.786, 0.338, 15.739], [-12.289, 2.844, 15.925], [-9.255, 4.648, 15.914], [-1.09, 1.542, 15.896], [-13.364, 4.915, 16.679], [-4.848, 2.402, 16.586], [-7.535, 1.165, 16.65], [-2.063, 3.529, 16.823], [-10.513, 6.342, 17.111], [-2.174, 0.304, 17.682], [-13.416, 1.758, 17.739], [-10.443, 3.177, 17.424], [-4.877, 5.679, 17.559], [-7.509, 4.54, 17.607], [-9.179, 1.32, 18.492], [-1.136, 4.874, 18.69], [-6.506, 2.488, 18.531], [-12.455, 6.228, 18.654], [-3.86, 3.654, 18.589], [-8.26, 5.842, 19.563], [-5.554, 0.446, 19.56], [-11.041, 4.365, 19.529], [-13.943, 2.94, 19.885], [-2.872, 1.644, 19.642], [-5.549, 3.731, 20.507], [-2.877, 4.921, 20.545], [-8.224, 2.519, 20.444], [-11.078, 1.149, 20.213], [-14.016, 6.154, 20.599], [-6.604, 5.739, 21.486], [-3.945, 0.362, 21.526], [-9.319, 4.513, 21.382], [-11.988, 3.177, 21.466], [-1.284, 1.547, 21.576], [-7.622, 1.194, 22.476], [-4.931, 2.408, 22.528], [-10.388, 6.534, 22.344], [-13.274, 5.021, 22.736], [-2.315, 3.567, 22.553], [-7.686, 4.417, 23.332], [-4.983, 5.659, 23.443], [-10.316, 3.19, 23.312], [-13.202, 1.752, 23.082], [-2.298, 0.306, 23.454]]}, "structure_relaxed_in_r2scan": {"lattice_angstrom": [[0.0, 6.561, 0.0], [-13.917, 0.0, 0.0], [2.481, 0.954, 43.067]], "species": ["Pt", "Pt", "Pt", "Pt", "Pt", "Ge", "Ge", "Ge", "Ge", "Ge", "Ge", "Ge", "Ge", "Ge", "Ge", "Pt", "Pt", "Pt", "Pt", "Pt", "Pt", "Cd", "Te", "Cd", "Cd", "Te", "Te", "Cd", "Te", "Te", "Te", "Cd", "Cd", "Te", "Cd", "Cd", "Te", "Te", "Cd", "Te", "Te", "Te", "Cd", "Cd", "Cd", "Te", "Te", "Te", "Cd", "Cd", "Cd", "Te", "Te", "Te", "Cd", "Cd", "Cd", "Te", "Te", "Te", "Cd", "Cd", "Cd", "Te", "Te", "Te", "Cd", "Cd", "Cd", "Te", "Te", "Te", "Cd", "Cd", "Cd", "Te", "Te", "Te", "Cd", "Cd", "Cd", "Cd", "Cd", "Te", "Cd", "Te", "Te", "Te", "Te", "Cd", "Cd", "Te", "Cd", "Te", "Cd", "Te", "Cd", "Cd", "Te", "Pt", "Te", "Pt", "Pt", "Pt", "Pt", "Pt", "Ge", "Ge", "Ge", "Ge", "Ge", "Ge", "Ge", "Ge", "Ge", "Ge", "Pt", "Pt", "Pt", "Pt", "Pt", "Ge", "Ge", "Ge", "Ge", "Ge", "Ge", "Ge", "Ge", "Ge", "Ge", "Pt", "Pt", "Pt", "Pt", "Pt", "Ge", "Ge", "Ge", "Ge", "Ge", "Ge", "Ge", "Ge", "Ge", "Ge"], "cartesian_positions_angstrom": [[-0.487, 5.519, -18.798], [-11.83, 0.173, -18.675], [-3.808, 3.857, -18.631], [-9.093, 1.506, -18.63], [-6.476, 2.725, -18.501], [-8.004, 6.102, -17.622], [-5.284, 0.715, -17.607], [-2.351, 1.985, -17.834], [-11.076, 4.551, -17.66], [-13.462, 3.436, -17.705], [-2.391, 5.379, -17.209], [-5.509, 4.055, -16.614], [-8.336, 2.986, -16.633], [-13.534, 0.176, -16.734], [-10.579, 1.006, -16.596], [-9.447, 5.098, -15.991], [-3.403, 0.691, -16.062], [-0.733, 2.23, -16.022], [-6.402, 6.121, -15.773], [-11.853, 3.09, -15.766], [-3.259, 3.557, -15.825], [-12.775, 5.344, -14.512], [-7.291, 1.692, -14.343], [-4.284, 5.512, -14.092], [-9.701, 0.266, -13.811], [-2.425, 1.971, -13.868], [-12.076, 1.751, -13.519], [-7.009, 3.213, -11.822], [-0.025, 5.134, -11.732], [-9.287, 4.942, -11.679], [-4.68, 4.831, -11.433], [-11.688, 3.46, -11.318], [-2.216, 3.433, -11.345], [-6.992, 1.69, -9.377], [-9.233, 6.52, -9.324], [-13.854, 6.601, -9.305], [-11.539, 1.644, -9.175], [-2.297, 1.617, -9.213], [-4.684, 0.084, -9.232], [0.003, 4.941, -6.983], [-9.259, 4.933, -6.966], [-4.652, 4.928, -6.962], [-11.592, 3.321, -6.903], [-6.964, 3.263, -6.982], [-2.315, 3.308, -6.931], [-11.598, 1.64, -4.639], [-6.959, 1.64, -4.639], [-2.32, 1.64, -4.639], [-9.278, 0.0, -4.639], [-4.639, 0.0, -4.639], [0.0, 0.0, -4.639], [-9.278, 4.92, -2.32], [-4.639, 4.92, -2.32], [0.0, 4.92, -2.32], [-6.959, 3.28, -2.32], [-2.32, 3.28, -2.32], [-11.598, 3.28, -2.32], [-6.959, 1.64, 0.0], [-2.32, 1.64, 0.0], [-11.598, 1.64, 0.0], [-4.639, 0.0, 0.0], [0.0, 0.0, 0.0], [-9.278, 0.0, 0.0], [-4.639, 4.92, 2.32], [0.0, 4.92, 2.32], [-9.278, 4.92, 2.32], [-2.32, 3.28, 2.32], [-11.598, 3.28, 2.32], [-6.959, 3.28, 2.32], [-2.32, 1.64, 4.639], [-11.598, 1.64, 4.639], [-6.959, 1.64, 4.639], [0.0, 0.0, 4.639], [-9.278, 0.0, 4.639], [-4.639, 0.0, 4.639], [0.008, 4.959, 6.987], [-9.274, 4.886, 6.902], [-4.614, 4.872, 6.897], [-11.628, 3.287, 6.958], [-6.954, 3.27, 6.975], [-2.255, 3.267, 6.961], [-4.606, 0.053, 9.102], [-9.285, -0.003, 9.172], [-11.583, 1.62, 9.244], [-13.884, 6.529, 9.389], [-2.277, 1.648, 9.272], [-6.953, 1.631, 9.302], [-9.299, 4.905, 11.44], [-4.652, 5.077, 11.479], [-6.895, 3.419, 11.507], [-11.529, 3.09, 11.684], [-13.778, 4.812, 11.66], [-2.309, 3.41, 11.565], [-2.169, 1.209, 13.45], [-5.477, 0.607, 13.547], [-11.367, 1.314, 13.895], [-8.665, 6.373, 13.821], [-13.637, 6.118, 14.222], [-7.957, 2.865, 14.48], [-5.429, 3.487, 14.555], [-3.061, 4.575, 14.683], [-6.601, 5.779, 15.662], [-3.81, 0.312, 15.765], [-12.295, 2.883, 15.899], [-9.256, 4.662, 15.937], [-1.147, 1.543, 15.889], [-13.314, 4.957, 16.689], [-4.846, 2.371, 16.63], [-7.553, 1.193, 16.637], [-2.103, 3.526, 16.892], [-10.489, 6.358, 17.116], [-2.21, 0.281, 17.676], [-13.435, 1.784, 17.684], [-10.458, 3.188, 17.432], [-4.942, 5.643, 17.56], [-7.491, 4.539, 17.642], [-9.189, 1.335, 18.512], [-1.05, 4.888, 18.676], [-6.525, 2.463, 18.58], [-12.433, 6.275, 18.679], [-3.895, 3.627, 18.625], [-8.252, 5.845, 19.577], [-5.555, 0.416, 19.587], [-11.079, 4.385, 19.549], [-13.927, 2.927, 19.9], [-2.862, 1.617, 19.656], [-5.557, 3.704, 20.543], [-2.842, 4.909, 20.524], [-8.214, 2.498, 20.478], [-11.064, 1.157, 20.236], [-14.009, 6.169, 20.617], [-6.604, 5.732, 21.53], [-3.925, 0.343, 21.56], [-9.349, 4.491, 21.367], [-12.0, 3.165, 21.491], [-1.277, 1.555, 21.591], [-7.645, 1.184, 22.518], [-4.922, 2.411, 22.541], [-10.364, 6.541, 22.337], [-13.29, 5.015, 22.738], [-2.312, 3.581, 22.558], [-7.71, 4.412, 23.352], [-5.002, 5.666, 23.478], [-10.314, 3.172, 23.328], [-13.209, 1.738, 23.126], [-2.284, 0.303, 23.477]]}}], "notes_on_the_results": {"notes": ["in cell 2 the two interfaces together are rich in the semiconductor's anions, as the search could choose among a face's endings and add atoms; a real contact with fewer to draw on could have another barrier", "the search could add or remove atoms at the chemical potentials given, as if from a reservoir, and the interface energy includes what that gained; had the two crystals been their only source, with pure elements left over, the same cells would give 1.16 J/m², or less if those elements reacted in turn", "the calculated gap is 0.2 to 0.4 eV narrower than the measured one"]}, "run_times": ["structure search with the learned potential PET-MAD, 5 runs (102 to 155 atoms): 314 to 787 s each on 16 vCPUs (AMD EPYC, Intel Xeon).", "r²SCAN relaxation in our DFT code, 4 runs (102 to 146 atoms): 226 to 364 s each on 16 vCPUs (AMD EPYC).", "r²SCAN single point in our DFT code (102 atoms): 679 s on 16 vCPUs (AMD EPYC).", "r²SCAN single point in our DFT code (131 atoms): 175 s on 16 vCPUs (AMD EPYC).", "r²SCAN single point in our DFT code, 2 runs (144 to 146 atoms): 156 to 204 s each on 60 vCPUs (Intel Xeon)."]}